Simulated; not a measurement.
{"formula": "Zn2FeWO6", "space_group": "P2_1/c", "property": "orbital make-up of the electronic states", "method": {"name": "r²SCAN+U (U = 2.5 eV on Fe and 3 eV on W), with Löwdin's projections of the states", "program": "our DFT code", "known_error": "In our tests on eleven compounds of Cr to Ni, VASP's U, which acts on other orbitals than our DFT code's, gave the d states 1 to 9 points more of the valence edge, in one made the lowest empty state another band's, and moved the d states' centre up by up to 0.4 eV and the anion's p down by up to 0.6 in the five where those were compared, while another choice of orbitals often changes a share by 10 to 60% of itself."}, "notes": ["Our DFT code projects the states on free atoms' orbitals, made orthogonal by Löwdin's method, and our own script averages over energy, so counts and shares are approximate.", "A shell's centre is the mean energy of the middle 80% of its filled states, over all its element's atoms, and its marks are the means around their 10% and 90% points. Its count includes its share of the bonds, so a formally empty shell has one too.", "What a shell has below the lowest energy that is counted, as in the 2s bands of N, O and F, is left out, so its count can be short.", "In our tests against measurement (in arXiv:1505.05245 and arXiv:2007.11150), r²SCAN put the d states of Zn and Cd 1.6 to 3.2 eV too high.", "Energies are from the valence-band top, and states are counted down to −12 eV, or −17 for Zn 3d. A shell may have gaps between its marks, so its centre is a mean and needn't be a level. Weight in a distant band can pull a mark far out, and the centre too.", "The U lowers the filled states of the shell that it acts on and raises the empty ones, so these figures depend on its size.", "The shares of the highest filled and the lowest empty state are means over any states that are degenerate with them. Those within 0.3 eV can differ, since a flatter band nearby can outweigh that state.", "The rest of the states lies in shells that aren't named, such as most elements' outer s, or in no orbital, as between the atoms. Most metals' empty p shells aren't projected on, so their neighbours' counts and shares take in part of that weight.", "These states are calculated without spin–orbit coupling, which would split W 5d.", "The remaining notes are on the crystal's structure and ground state.", "In our tests on oxides, the gap in r²SCAN with a U missed measured ones by 0.5 eV on average, and was about as often too wide as too narrow.", "r²SCAN+U can choose the wrong magnetic order, or give one to a crystal that really has none."], "caution": "The crystal's structure or ground state is in some doubt; see the notes after the results.", "structure": {"cell": {"a": 5.209, "b": 5.183, "c": 9.288, "beta": 122.33}, "sites": [["Zn", "4e", 0.2231, 0.0236, 0.7385], ["Fe", "2a", 0, 0, 0], ["W", "2d", 0.5, 0, 0.5], ["O", "4e", 0.1573, 0.1028, 0.2737], ["O", "4e", 0.2295, 0.6685, 0.0505], ["O", "4e", 0.4419, 0.1913, 0.0884]], "relaxed_in": "r²SCAN+U (U = 2.5 eV on Fe and 3 eV on W)", "starting_structure": "a calculated one from the Alexandria database"}, "values": {"filled_shells": {"Zn 3d": {"electrons_per_atom": 9.9, "centre_eV": -5.79, "lower_mark_eV": -6.9, "upper_mark_eV": -3.7}, "Fe 3d": {"electrons_per_atom": 6.1, "centre_eV": -3.24, "lower_mark_eV": -6.0, "upper_mark_eV": -0.3}, "W 5d": {"electrons_per_atom": 3.0, "centre_eV": -5.75, "lower_mark_eV": -7.4, "upper_mark_eV": -2.9}, "O 2p": {"electrons_per_atom": 5.1, "centre_eV": -4.04, "lower_mark_eV": -7.0, "upper_mark_eV": -1.8}}, "shares_within_0.3_eV_of_the_valence_band_top_percent": {"Fe 3d": 88, "O 2p": 9, "W 5d": 2, "the rest": 2}, "shares_within_0.3_eV_of_the_conduction_band_bottom_percent": {"W 5d": 63, "O 2p": 17, "Fe 3d": 4, "the rest": 15}, "shares_of_the_highest_filled_state_percent": {"Fe 3d": 86, "O 2p": 11, "W 5d": 1, "Zn 3d": 1, "the rest": 2}, "shares_of_the_lowest_empty_state_percent": {"W 5d": 66, "O 2p": 16, "the rest": 18}}, "ground_state": {"method": "r²SCAN+U", "program": "our DFT code", "energy_above_hull_meV_per_atom": 85, "magnetic_order": "antiferromagnetic"}, "notes_on_the_results": {"notes": ["The remaining notes are on the crystal's structure and ground state.", "Another structure of this formula, one from the Materials Project in space group P1, lies 21 meV per atom below the crystal.", "The electrons with a U may settle in several states, and this is the lowest that a search found in this cell."]}, "run_times": {"this_property": ["Our DFT code, r²SCAN+U single point with density of states (40 atoms, 45 k-points, 539-point k-mesh for the density of states, spin-polarised): 4.4 min on 16 vCPUs (Intel Xeon)."]}}